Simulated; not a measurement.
{"formula": "Rb2SnAsH", "space_group": "P2_1/m", "property": "effective masses", "method": {"name": "r²SCAN+rVV10 without spin–orbit coupling or phonons, as the bare bands' conductivity masses, averaged over each edge's carriers at 300 K", "program": "The DFT code and BoltzTraP2 26.3.1", "known_error": "In our tests against HSE06 with spin–orbit coupling, r²SCAN's mean masses were 8% off for the electrons of 12 semiconductors and 13% off for the holes of nine, which were mostly too light."}, "notes": ["A carrier's mass is the harmonic mean over directions.", "The distance to the next band is the least at one k-point, among the states within 0.1 eV of the edge.", "Coordinates of k are in the reciprocal axes of the conventional cell."], "caution": "The crystal's structure or ground state is in some doubt; see the notes after the results.", "structure": {"cell": {"a": 6.907, "b": 4.174, "c": 10.957, "beta": 101.4}, "sites": [["Rb", "2e", 0.205, 0.25, 0.4016], ["Rb", "2e", 0.7183, 0.25, 0.9418], ["Sn", "2e", 0.685, 0.25, 0.3056], ["As", "2e", 0.1593, 0.25, 0.799], ["H", "2e", 0.4352, 0.25, 0.2071]], "relaxed_in": "r²SCAN+rVV10", "starting_structure": "a calculated one from the Alexandria database"}, "values": {"electron_mass_mₑ": 0.24, "electron_masses_by_direction_mₑ": {"along b": 0.11, "at 12° from c": 0.3, "at 12° from the normal to the bc plane": 1.7}, "electron_density_of_states_mass_mₑ": 0.5, "effective_density_of_conduction_states_at_300_K_per_cm3": 8.8e+18, "conduction_bottom_at": "zone-boundary point k = (0.5, 0, −0.5)", "distance_to_the_next_conduction_band_eV": 0.3, "hole_mass_mₑ": 0.64, "hole_masses_by_direction_mₑ": {"at 2° from the normal to the ab plane": 0.3, "along b": 1.3, "at 2° from a": 1.8}, "hole_density_of_states_mass_mₑ": 0.83, "effective_density_of_valence_states_at_300_K_per_cm3": 1.9e+19, "valence_top_at": "zone-boundary point k = (0.5, 0, −0.5)", "distance_to_the_next_valence_band_eV": 0.87}, "ground_state": {"method": "r²SCAN+rVV10", "program": "dft", "energy_above_hull_meV_per_atom": 0, "magnetic_order": "none"}, "notes_on_the_results": {"notes": ["The remaining notes are on the crystal's structure and ground state.", "At its size, the gap in r²SCAN+rVV10 is typically 20 to 40% too narrow, by our tests, and can be under half the real one."]}, "run_times": {"this_property": ["r²SCAN+rVV10 single point with band energies, 6 runs (10 atoms, 80 k-points): from 8 s (bands at 217 k-points) to 17 s (bands at 320 k-points) on 16 vCPUs, summing to 75 s.", "r²SCAN+rVV10 single point with band energies (10 atoms, 80 k-points, bands at 1 k-point): 14 s on 4 vCPUs (Intel Xeon).", "BoltzTraP2, band interpolation and Boltzmann transport (10 atoms, 4 bands, 739 irreducible k-points): 24 s on 4 vCPUs (AMD EPYC).", "Together these used 23 vCPU-minutes."]}}